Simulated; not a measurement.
{"formula": "Y3Zr4", "space_group": "P6_3/m", "property": "electric field gradients and quadrupole couplings", "method": {"name": "r²SCAN", "program": "dft", "known_error": "In our tests on 74 crystals, 83 quadrupole couplings of various elements lay typically 10% from the measured ones, and within 25% four times in five, though small ones can be far off."}, "notes": ["The gradients are for atoms at rest. Vzz is the tensor's principal value of largest size. A coupling is the size of eQVzz/h, for the isotope's tabulated quadrupole moment Q (Stone, IAEA, INDC(NDS)-0833, 2021). A site's number counts its element's sites in the structure's order."], "caution": "Some of these results are doubtful; see the notes after them.", "values": {"sites": {"Y": {"Vzz_1e21_V_per_m2": 5.11, "asymmetry": 0.74}, "Zr1": {"Vzz_1e21_V_per_m2": 7.49, "asymmetry": 0.0, "Vzz_axis": "along c", "isotope": "91Zr", "quadrupole_coupling_size_MHz": 31.9, "highest_NQR_line_MHz": 9.57}, "Zr2": {"Vzz_1e21_V_per_m2": -2.68, "asymmetry": 0.65, "Vzz_axis": "at right angles to c (towards a neighbouring Zr)", "isotope": "91Zr", "quadrupole_coupling_size_MHz": 11.4, "highest_NQR_line_MHz": 3.19}}}, "structure": {"cell": {"a": 9.041, "c": 5.34}, "sites": [["Y", "6h", 0.4622, 0.0937, 0.25], ["Zr", "2c", "1/3", "2/3", 0.25], ["Zr", "6h", 0.0493, 0.8251, 0.25]], "relaxed_in": "r²SCAN", "starting_structure": "a calculated one from the Open Quantum Materials Database"}, "ground_state": {"method": "r²SCAN", "program": "dft", "energy_above_hull_meV_per_atom": 102, "magnetic_order": "none"}, "notes_on_the_results": {"notes": ["At Y, a coarser mesh of k-points may change the gradient by up to a quarter, or by 0.04 × 10²¹ V/m² where it is small."]}, "run_times": {"this_property": ["r²SCAN single point with electric field gradients, 2 runs (14 atoms): 7 s (324 k-points) and 16 s (588 k-points) on 16 vCPUs."]}}